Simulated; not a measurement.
{"material": "amorphous Ho₀.₇Tb₀.₃O₁.₅ on GaN", "family": "amorphous insulators on GaN and silicon carbide", "design": {"channel": "GaN", "host": "Ho", "guest": "Tb", "share": 0.3, "nitrogen": 0}, "what": "one cell of amorphous Ho₀.₇Tb₀.₃O₁.₅", "formula": "Ho28Tb12O60", "method": "Quenched from the melt with the learned potential PET-MAD, which also gave the vibrations, and relaxed with its cell in r²SCAN (our DFT code). The gap with vibrations is from one snapshot, so its difference from the gap at rest is noisy. A gap is at Γ. It passes over one filled level for every 20 anions, and up to as many empty ones that are spread over fewer than ten atoms. The optical permittivity is from r²SCAN in VASP.", "check_against_measurements": {"summary": "Barriers for holes were compared with 18 photoemission values from three groups, mostly of simple oxides on GaN. A change of insulator within one group's values was 0.63 eV off, against 1.03 eV for predicting no change, but among the metal oxides alone it was hardly better than predicting no change. Barriers for electrons failed the same check (1.6 eV off, no better than no change), and oxynitrides, the interface's own dipole and the other properties are unchecked.", "properties": {"barrier for holes": {"bar": "missed, with an error in a change of 0.63 eV, where 0.5 was allowed and predicting no change gives 1.03", "least_change_taken_as_resolved": "0.65 eV"}}, "failed": {"barrier for electrons": "an error in a change of 1.63 eV, against a bar of 0.50 and 1.60 for predicting no change"}}, "known_limit": "Against 12 measured cases on GaN and SiC, ten of this method's conduction edges were within about 0.8 eV, as often high as low. MgO's was about 3 eV too low, and that of an oxide of Al and Ti 1.5 eV too high. So a change in the barrier for electrons between insulators was no better than predicting none. Where our DFT code holds a lanthanide's 4f shell in the core, it uses pslibrary's PAW files with an added f projector. That projector was set by agreement with VASP, so a repeat in VASP isn't wholly independent.", "caveats": ["The learned potential treated Ho as Y. DFT has Ho with its 4f shell in the core, so the edges leave out any 4f levels.", "The learned potential treated Tb as Y. DFT has Tb with its 4f shell in the core, so the edges leave out any 4f levels.", "By our own rule, a cell is partly crystallised if its cations' strongest Bragg peak is over half a perfect crystal's. Glassy ones have 0.15 to 0.4 of it, and some lie between.", "The hybrid's gaps of these glasses can miss those of real films by about 2 eV either way. Silica's is 9.9 eV against a measured 8.9 (Afanas'ev and Stesmans, 2000), and MgO's barriers on GaN are 2.3 eV for holes and 0.1 for electrons, against a measured 1.2 and 2.8 (Supardan and colleagues, 2019)."], "quench_ps": 14.1, "partly_crystallised": true, "density_g_cm3": 8.147, "optical_permittivity_zz": 3.757, "gap_ev": {"r2scan": 3.603, "hse06": 4.61, "dielectric_dependent_pbe0": 5.485, "dielectric_dependent_pbe0_with_vibrations": 5.225}, "cations": {"Ho": {"anions_around": 6.25, "median_bond_angstrom": 2.266}, "Tb": {"anions_around": 6.0, "median_bond_angstrom": 2.277}}, "largest_force_left_ev_angstrom": 0.038, "structure_from_learned_potential": {"lattice_angstrom": [[11.549, 0.0, 0.0], [0.0, 11.549, 0.0], [0.0, 0.0, 11.549]], "sites_fractional": [["O", 0.2561, 0.9383, 0.1217], ["Ho", 0.6341, 0.1198, 0.5938], ["Ho", 0.8356, 0.8294, 0.2271], ["O", 0.7211, 0.9551, 0.5587], ["Ho", 0.0939, 0.6939, 0.2181], ["O", 0.7781, 0.9173, 0.0733], ["Tb", 0.6419, 0.6769, 0.9835], ["Ho", 0.1084, 0.9828, 0.2345], ["O", 0.3091, 0.2417, 0.3298], ["Tb", 0.7047, 0.5926, 0.5125], ["Ho", 0.9918, 0.2474, 0.213], ["O", 0.5372, 0.0226, 0.0033], ["O", 0.72, 0.2313, 0.7326], ["O", 0.1192, 0.3304, 0.0904], ["O", 0.5792, 0.3013, 0.9236], ["Ho", 0.6446, 0.1237, 0.8758], ["O", 0.5243, 0.9649, 0.2674], ["O", 0.0081, 0.8547, 0.1183], ["Ho", 0.875, 0.0295, 0.4525], ["O", 0.8312, 0.3464, 0.2127], ["O", 0.7634, 0.988, 0.8196], ["Ho", 0.9208, 0.2701, 0.7145], ["O", 0.8529, 0.7031, 0.5971], ["O", 0.797, 0.6971, 0.8488], ["O", 0.3215, 0.794, 0.894], ["O", 0.5479, 0.2494, 0.4776], ["O", 0.7655, 0.1533, 0.0256], ["O", 0.0431, 0.2914, 0.5759], ["O", 0.4907, 0.0174, 0.4994], ["Ho", 0.9391, 0.7266, 0.9817], ["Tb", 0.9213, 0.59, 0.7337], ["Tb", 0.0048, 0.4549, 0.4759], ["O", 0.0931, 0.3506, 0.3416], ["O", 0.4195, 0.7817, 0.4079], ["O", 0.0189, 0.5879, 0.8881], ["O", 0.8304, 0.4782, 0.4136], ["Tb", 0.1718, 0.8804, 0.9705], ["O", 0.3735, 0.4694, 0.1075], ["Ho", 0.6073, 0.8644, 0.4309], ["Tb", 0.423, 0.401, 0.9389], ["O", 0.7561, 0.9711, 0.3172], ["O", 0.0002, 0.8442, 0.3408], ["O", 0.4839, 0.7153, 0.1048], ["Ho", 0.9892, 0.4457, 0.9926], ["Ho", 0.3177, 0.6454, 0.0099], ["O", 0.2385, 0.0373, 0.85], ["Tb", 0.1701, 0.2044, 0.4641], ["Ho", 0.1373, 0.2017, 0.9357], ["Ho", 0.4474, 0.4129, 0.5128], ["O", 0.5003, 0.0724, 0.7488], ["Ho", 0.2783, 0.6473, 0.4492], ["Tb", 0.2491, 0.3898, 0.2381], ["O", 0.609, 0.216, 0.2339], ["Ho", 0.7979, 0.5488, 0.2319], ["O", 0.5567, 0.5403, 0.8783], ["O", 0.3545, 0.489, 0.3629], ["Ho", 0.705, 0.3162, 0.3771], ["Tb", 0.4783, 0.6339, 0.7246], ["O", 0.2202, 0.0678, 0.6006], ["O", 0.0757, 0.5506, 0.6279], ["O", 0.2965, 0.2847, 0.8581], ["O", 0.567, 0.7879, 0.8307], ["Ho", 0.4899, 0.5639, 0.239], ["Ho", 0.6575, 0.0388, 0.1519], ["O", 0.01, 0.877, 0.8663], ["O", 0.9994, 0.1221, 0.8182], ["Ho", 0.3845, 0.8495, 0.223], ["O", 0.5992, 0.7362, 0.5923], ["Ho", 0.6978, 0.3272, 0.0749], ["Ho", 0.0184, 0.7632, 0.5117], ["Tb", 0.084, 0.9845, 0.7212], ["Ho", 0.4486, 0.9271, 0.8769], ["Ho", 0.4615, 0.1326, 0.3442], ["Ho", 0.6815, 0.4118, 0.7887], ["O", 0.9775, 0.9388, 0.5807], ["O", 0.9745, 0.5649, 0.1498], ["O", 0.7904, 0.6889, 0.1016], ["O", 0.7212, 0.7089, 0.3465], ["Ho", 0.8927, 0.0152, 0.9617], ["O", 0.835, 0.441, 0.6725], ["O", 0.7898, 0.1914, 0.4917], ["Ho", 0.3211, 0.9268, 0.5072], ["O", 0.0396, 0.1025, 0.0837], ["O", 0.2699, 0.9929, 0.3478], ["O", 0.148, 0.7021, 0.0342], ["O", 0.811, 0.41, 0.939], ["Ho", 0.7308, 0.8303, 0.7163], ["O", 0.3458, 0.5569, 0.6041], ["O", 0.5932, 0.4822, 0.3875], ["O", 0.3011, 0.3087, 0.6022], ["O", 0.0905, 0.6158, 0.3968], ["Tb", 0.2078, 0.4463, 0.7209], ["O", 0.0587, 0.3498, 0.8342], ["O", 0.5801, 0.4902, 0.6399], ["Tb", 0.3353, 0.1606, 0.7216], ["O", 0.3214, 0.5348, 0.8491], ["O", 0.1993, 0.7929, 0.5566], ["O", 0.2807, 0.6797, 0.238], ["O", 0.0259, 0.1159, 0.3486], ["O", 0.6376, 0.5038, 0.1348]]}, "structure_after_r2scan": {"lattice_angstrom": [[11.348, -0.342, 0.147], [-0.342, 11.864, 0.249], [0.147, 0.249, 11.349]], "sites_fractional": [["O", 0.2286, 0.8915, 0.1872], ["Ho", 0.624, 0.1144, 0.5928], ["Ho", 0.8253, 0.8194, 0.2275], ["O", 0.6991, 0.953, 0.5704], ["Ho", 0.1135, 0.7119, 0.208], ["O", 0.7634, 0.9226, 0.0931], ["Tb", 0.6622, 0.6548, 0.9704], ["Ho", 0.0903, 0.9912, 0.2536], ["O", 0.3277, 0.2879, 0.3477], ["Tb", 0.7052, 0.5828, 0.4945], ["Ho", 0.9938, 0.2483, 0.2185], ["O", 0.546, 0.0207, 0.0189], ["O", 0.7225, 0.2209, 0.724], ["O", 0.1221, 0.3332, 0.0925], ["O", 0.5797, 0.2929, 0.918], ["Ho", 0.6512, 0.1267, 0.8821], ["O", 0.5013, 0.981, 0.2703], ["O", 0.0017, 0.8551, 0.125], ["Ho", 0.8596, 0.0134, 0.4571], ["O", 0.8595, 0.3622, 0.1667], ["O", 0.7372, 0.9663, 0.8392], ["Ho", 0.9191, 0.2753, 0.7325], ["O", 0.8508, 0.6809, 0.5923], ["O", 0.8205, 0.6997, 0.8411], ["O", 0.3601, 0.8423, 0.9754], ["O", 0.5381, 0.2451, 0.4822], ["O", 0.7745, 0.1552, 0.027], ["O", 0.032, 0.2832, 0.5829], ["O", 0.4751, 0.0171, 0.5022], ["Ho", 0.9647, 0.7221, 0.975], ["Tb", 0.9191, 0.5705, 0.7404], ["Tb", 0.9939, 0.4474, 0.4849], ["O", 0.0876, 0.3515, 0.3456], ["O", 0.3972, 0.7956, 0.396], ["O", 0.0346, 0.5815, 0.8856], ["O", 0.8278, 0.4644, 0.3949], ["Tb", 0.1829, 0.9099, 0.9958], ["O", 0.3863, 0.4775, 0.1055], ["Ho", 0.5815, 0.8729, 0.4408], ["Tb", 0.4291, 0.405, 0.941], ["O", 0.7352, 0.9462, 0.3298], ["O", 0.972, 0.8699, 0.3612], ["O", 0.514, 0.7093, 0.0954], ["Ho", 0.9907, 0.4428, 0.9994], ["Ho", 0.3271, 0.6569, 0.0077], ["O", 0.2158, 0.0602, 0.8614], ["Tb", 0.1705, 0.2102, 0.4678], ["Ho", 0.1305, 0.2094, 0.9401], ["Ho", 0.4325, 0.4059, 0.496], ["O", 0.5019, 0.0681, 0.7614], ["Ho", 0.2728, 0.6524, 0.4591], ["Tb", 0.2467, 0.4206, 0.2419], ["O", 0.6124, 0.2232, 0.2279], ["Ho", 0.8148, 0.5437, 0.2155], ["O", 0.5766, 0.5213, 0.8597], ["O", 0.3567, 0.5176, 0.3629], ["Ho", 0.6948, 0.3129, 0.375], ["Tb", 0.4914, 0.6167, 0.7116], ["O", 0.217, 0.0649, 0.6085], ["O", 0.0794, 0.5426, 0.6272], ["O", 0.2971, 0.2923, 0.8593], ["O", 0.5788, 0.7589, 0.8185], ["Ho", 0.5096, 0.5646, 0.2314], ["Ho", 0.6578, 0.045, 0.1688], ["O", 0.0184, 0.8898, 0.8837], ["O", 0.9811, 0.1252, 0.8287], ["Ho", 0.4056, 0.8403, 0.1919], ["O", 0.6041, 0.7263, 0.5732], ["Ho", 0.7042, 0.3264, 0.0624], ["Ho", 0.0096, 0.7637, 0.5125], ["Tb", 0.0648, 0.9972, 0.7282], ["Ho", 0.5122, 0.9114, 0.881], ["Ho", 0.4462, 0.145, 0.3441], ["Ho", 0.6765, 0.3949, 0.764], ["O", 0.9386, 0.9154, 0.6096], ["O", 0.9968, 0.5767, 0.1384], ["O", 0.8076, 0.6895, 0.0907], ["O", 0.7139, 0.6767, 0.32], ["Ho", 0.8868, 0.0039, 0.9729], ["O", 0.8379, 0.4307, 0.6462], ["O", 0.7701, 0.1715, 0.4646], ["Ho", 0.2989, 0.9406, 0.4911], ["O", 0.0468, 0.0987, 0.0951], ["O", 0.2505, 0.0603, 0.36], ["O", 0.1586, 0.7261, 0.0136], ["O", 0.82, 0.4132, 0.9017], ["Ho", 0.7503, 0.8222, 0.7037], ["O", 0.3443, 0.5507, 0.6001], ["O", 0.588, 0.4647, 0.3752], ["O", 0.2921, 0.3061, 0.6089], ["O", 0.087, 0.6335, 0.3918], ["Tb", 0.2129, 0.4459, 0.7265], ["O", 0.0579, 0.3512, 0.8425], ["O", 0.576, 0.4756, 0.6228], ["Tb", 0.3358, 0.158, 0.7326], ["O", 0.3355, 0.5455, 0.8509], ["O", 0.1902, 0.7971, 0.5553], ["O", 0.2925, 0.6656, 0.203], ["O", 0.0095, 0.1185, 0.3603], ["O", 0.6524, 0.4955, 0.1171]]}, "run_times": ["r²SCAN and HSE06 on the channel's crystal in our DFT code (4 atoms): 11 s on 16 vCPUs (Intel Xeon).", "melt, quench and vibrations of the glass with PET-MAD, 6 runs (100 atoms): 1,574 to 2,303 s each on 4 vCPUs (AMD EPYC).", "r²SCAN relaxation of the glass in our DFT code, 6 runs (100 atoms): 156 to 821 s each on 16 vCPUs (Intel Xeon).", "levels of the glass in our DFT code, once with HSE06 and twice with dielectric-dependent PBE0, 6 runs (100 atoms): 279 to 412 s each on 16 vCPUs (Intel Xeon).", "melt and quench of the insulator on the channel with PET-MAD, 10 runs (277 atoms): 1,018 to 1,668 s each on 16 vCPUs (AMD EPYC, Intel Xeon).", "r²SCAN relaxation of the stack in our DFT code, 10 runs (367 atoms): 506 to 713 s each on 16 vCPUs (Intel Xeon)."]}